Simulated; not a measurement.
{"formula": "NaAsS2", "space_group": "P2_1/c", "property": "the gap and the moments in a hybrid functional", "method": {"name": "a hybrid functional, starting from the crystal as relaxed in r²SCAN", "program": "dft", "settings": {"hybrid": "r2SCANh"}, "run_in": "r²SCANh", "as_run": ["The DFT code calculated the crystal as relaxed in r²SCAN, with no atom moved, in r²SCANh, which has 10% exact exchange at every range, with the rest of exchange and correlation from r²SCAN."], "in_general": "Bands and any moments are made self-consistent in the hybrid from the ground state's magnetic order, with atoms held and without spin–orbit coupling. The less a crystal screens, the more exact exchange it needs. In our tests against 125 nonmagnetic solids' measured gaps, HSE06 was mostly nearer where PBE0 gave under 5 eV, which averaged 0.5 too wide. PBE0 was nearer above. Beyond 6.5 eV both fell short. The DFT code gives the levels and the moments, and our own scripts find the band edges among them."}, "notes": ["The DFT code calculated the crystal as relaxed in r²SCAN, with no atom moved, in r²SCANh, which has 10% exact exchange at every range, with the rest of exchange and correlation from r²SCAN."], "structure": {"cell": {"a": 5.855, "b": 11.526, "c": 5.608, "beta": 90.65}, "sites": [["Na", "4e", -0.0013, 0.1248, 0.2631], ["As", "4e", 0.4423, 0.1444, 0.7499], ["S", "4e", 0.0725, 0.1258, 0.7644], ["S", "4e", 0.4942, 0.6606, 0.1605]], "relaxed_in": "r²SCAN", "starting_structure": "a measured one from the Crystallography Open Database"}, "values": {"band_gap_by_r²SCANh_in_eV": 2.04}, "notes_on_the_results": {"notes": ["Band gap (r²SCANh): 2.04 eV, direct, at the zone-boundary point k = (0.5, 0, 0). r²SCAN's own gap is 1.55 eV, and direct. Here k is in the reciprocal axes of the conventional cell."]}, "run_times": {"this_calculation": ["r²SCANh single point with band energies (16 atoms, 24 k-points, bands at 5 k-points): 23 s on 16 vCPUs (AMD EPYC)."]}}